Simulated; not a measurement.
{"formula": "Ta4MnSi", "space_group": "P4/mcc", "property": "relaxed structure and formation energy", "method": {"name": "r²SCAN", "program": "our DFT code", "known_error": "On magnetic metals in our tests, it missed measured formation enthalpies by 0.08 eV per atom and volumes by 2% on average. Its competing phases and elements may have used any of our builds. Put on one zero, their energies agreed within 0.13 meV per atom in nine of ten, but about one magnetic run in fifty ended in another state."}, "notes": ["A learned potential took the relaxation's first steps, and DFT finished it. No distortion of lower symmetry was looked for, except any that an order of spins or orbitals brings, so the crystal may be unstable against one.", "The values with spin–orbit coupling rest on a further run, with no atom moved and the spins started along c. All the others leave it out. In our tests on six compounds, our DFT code and VASP differed by 0.01 eV per atom on average in the coupling's effect on the formation energy.", "The hull is built from a list of measured and predicted phases of these elements, in the same method. Most of those were relaxed by a learned potential and then loosely by DFT, which in a few left the potential's cell as it was.", "In our tests the cohesive energies of 22 transition metals missed by 0.4 eV per atom on average, and a compound carries its elements' errors in proportion.", "The states at the Fermi level are averaged over about 0.1 eV.", "The formation energy is relative to bcc Ta, antiferromagnetic δ-Mn (lower in r²SCAN than its usual form) and diamond Si.", "Our list of phases has no other structure of this formula, so none was compared.", "r²SCAN can give a metal moments that are too large, or that the real one lacks, and can choose the wrong order."], "structure": {"cell": {"a": 6.212, "c": 5.046}, "sites": [["Ta", "8m", 0.1547, 0.3341, 0], ["Mn", "2a", 0, 0, 0.25], ["Si", "2c", 0.5, 0.5, 0.25]], "relaxed_in": "r²SCAN", "before_relaxation": {"source": "a calculated one from the Alexandria database", "space_group": "P4/mcc", "cell": {"a": 6.222, "c": 5.067}, "sites": [["Ta", "8m", 0.1547, 0.3316, 0], ["Mn", "2a", 0, 0, 0.25], ["Si", "2c", 0.5, 0.5, 0.25]]}}, "values": {"formation_energy_eV_per_atom": -0.273, "energy_above_hull_meV_per_atom": 92, "cohesive_energy_eV_per_atom": 6.89, "band_gap_eV": 0.0, "states_at_fermi_level_per_eV_per_atom": 0.79, "unenhanced_sommerfeld_coefficient_mJ_per_K2_per_mol_of_atoms": 1.85, "density_g_per_cm3": 13.76, "volume_Å3_per_atom": 16.23, "magnetic_order": "antiferromagnetic", "kind_of_order_is_decided_in_this_method": true, "net_moment_μB_per_formula_unit": 0.0, "formation_energy_with_spin_orbit_eV_per_atom": -0.284, "band_gap_with_spin_orbit_eV": 0.0, "states_at_fermi_level_with_spin_orbit_per_eV_per_atom": 0.81, "dimensions_of_bonding": 3, "is_polar": false, "nearest_neighbours_Å": {"Mn–Mn": 2.52, "Si–Si": 2.52, "Ta–Mn": 2.61}, "neighbours": {"Ta": "2 Mn at 2.61 Å, 2 Si at 2.69 Å and 11 Ta at 2.82 to 3.37 Å", "Mn": "2 Mn at 2.52 Å and 8 Ta at 2.61 Å", "Si": "2 Si at 2.52 Å and 8 Ta at 2.69 Å"}, "lowest_mixture_of_other_formulas": [{"formula": "Ta3Si", "space_group": "P4_2/n", "share_of_atoms": 0.667, "formation_energy_eV_per_atom": -0.482, "structure_is_from": "the Materials Project"}, {"formula": "TaMn", "space_group": "Pm-3m", "share_of_atoms": 0.333, "formation_energy_eV_per_atom": -0.131, "structure_is_by_analogy": true}], "energy_above_that_mixture_meV_per_atom": 92}, "run_times": {"relaxation_and_ground_state": ["The learned potential PET-OMat, first guess at the structure, which DFT may not use (12 atoms): 11 s on 4 vCPUs (AMD EPYC).", "Our DFT code, r²SCAN single point, 9 runs (12 atoms): from 14 s (48 k-points, spin-polarised) to 28 s (192 k-points, spin-polarised, light settings) on 4 vCPUs (Intel Xeon), summing to 3.4 min.", "Our DFT code, r²SCAN single point, 12 runs (spin-polarised): from 8 s (12 atoms, 432 k-points) to 32 s (24 atoms, 216 k-points) on 16 vCPUs, summing to 3.9 min.", "Our DFT code, r²SCAN relaxation, 3 runs (spin-polarised): from 20 s (24 atoms, 90 k-points, 5 steps) to 84 s (24 atoms, 96 k-points, 6 steps) on 16 vCPUs (Intel Xeon), summing to 2.1 min.", "Our DFT code, r²SCAN single point with band energies (24 atoms, 216 k-points, bands at 69 k-points, spin-polarised): 50 s on 16 vCPUs (Intel Xeon).", "Our DFT code, r²SCAN single point with density of states (24 atoms, 54 k-points, 432-point k-mesh for the density of states, spin-polarised): 21 s on 16 vCPUs (Intel Xeon).", "Our DFT code, r²SCAN+SOC single point with density of states (24 atoms, 54 k-points, 432-point k-mesh for the density of states): 2.8 min on 16 vCPUs (Intel Xeon).", "Together these used 2.9 vCPU-hours."]}}